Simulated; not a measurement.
{"formula": "TiAl3", "space_group": "Pm-3m", "property": "dilute substitutional solute", "of": {"solute": "Ag"}, "method": {"name": "r²SCAN supercell, relaxed in a fixed cell and corrected for its strain", "program": "dft", "known_error": "In pure non-magnetic metals, plain r²SCAN missed 22 measured heats of solution by 0.13 eV on average and up to 0.5, 32 changes of volume by 0.6 Å³ and up to 3.8, with transition metals' the worst, and 18 bindings with a vacancy by 0.07 eV and up to 0.2, and all three heats at saturation were 0.3 to 0.7 eV too high; no compound was checked."}, "notes": ["One atom of Ag took the place of one of Al or Ti in a supercell of 48 atoms that repeats every 9.7 Å, and the atoms were relaxed in the fixed cell. Each of two unlike sites was calculated."], "caution": "The crystal's structure or ground state is in some doubt; see the notes after the results.", "values": {"replaces": "Al", "heat_of_solution_from_its_element_eV": -0.31, "chemical_potential_of_the_replaced_atom_for_that_heat_from_its_element_eV": -0.22, "heat_of_solution_at_saturation_eV": -0.29, "change_of_volume_Å3_per_solute_atom": 1.3, "strongest_binding_with_a_neighbouring_vacancy_that_is_not_rare_at_that_chemical_potential_eV": -0.05, "that_vacancy_is_of": "Ti"}, "structure": {"cell": {"a": 3.956}, "sites": [["Ti", "1a", 0, 0, 0], ["Al", "3c", 0, 0.5, 0.5]], "relaxed_in": "r²SCAN", "starting_structure": "a calculated one from the Materials Cloud three-dimensional crystals database, as copied in the data set Massive Atomic Diversity"}, "ground_state": {"method": "r²SCAN", "program": "dft", "energy_above_hull_meV_per_atom": 33, "magnetic_order": "none"}, "notes_on_the_results": {"notes": ["Its heat of solution on Al is −0.31 eV, counted from fcc Ag (space group Fm-3m), so dissolving it gives off heat. That is for the growth of the host that favours the solute most, with a chemical potential, counted from the element at 0 K, of −0.22 eV for Al, in equilibrium with solid Ti₃Al₇ from Alexandria. The heat would be 0.48 eV on Ti, in the growth that favours each. So those differences needn't be site preferences. The Ag prefers the site of Al to that of Ti by 1.45 eV where the host is grown poorest in Al, and the site of Al to that of Ti by 0.57 eV where it is poorest in Ti. At saturation the heat on Al is −0.29 eV, with chemical potentials, counted from the elements at 0 K, of −0.02 eV for Ag and −0.22 eV for Al, in equilibrium with solid Ag₄Al (structure by analogy) and solid TiAl₂ from the Materials Project. That heat depends on how stable solid Ag₄Al really is, for which only a predicted structure was used. With little or no cost even then, it may dissolve far beyond the dilute limit, or form a compound that isn't listed.", "With the Ag on Al, relaxing moves the nearest atoms: 4 Ti by 0.09 Å outwards; 8 Al by 0.03 Å inwards. The Ag stays on the site, and as nearest neighbours has 8 Al at 2.77 Å and 4 Ti at 2.89 Å. By the cell's stress and the host's bulk modulus, each atom of Ag would swell the crystal by 1.3 Å³, or 9% of a mean atom's volume. The Ag has next to no moment.", "On Ti the Ag would change the volume by +4.1 Å³, and has 12 Al at 2.80 Å.", "Its binding energy with a vacancy of Ti at 2.80 Å is −0.05 eV, so they repel. There the Ag, which is on Al, moves 0.06 Å towards the empty site. With other neighbours it is −0.11 eV for Al at 2.80 Å. Each is counted from the solute and the vacancy in cells of their own, with every cell corrected for its strain. A lone vacancy takes 0.19 eV on Ti and 0.85 eV on Al, in the growth for which the heat of solution is given. A kind that takes over 0.3 eV more than the cheapest is rare, and its binding doesn't count.", "No site between the atoms was calculated. Each cell was relaxed again after the Ag, or a lone vacancy's neighbour, had been pushed 0.3 Å off its place, so that no symmetry could hold it. That gained no more than 0.02 eV. A lower form may still have been missed. Zero-point motion and the entropy of vibrations are left out.", "The remaining notes are on the crystal's structure and ground state.", "The crystal lies 33 meV per atom above another structure of this formula, in space group I4/mmm."]}, "run_times": {"this_property": ["Choice of a supercell: 3 s on 16 vCPUs (Intel Xeon).", "r²SCAN single point, 3 runs (4 atoms, 2,592 k-points): 10 to 18 s each on 4 vCPUs, summing to 45 s.", "r²SCAN single point, 14 runs: from 21 s (48 atoms, 3×3×3 k-mesh, spin-polarised) to 2.6 min (47 atoms, 6×6×6 k-mesh) on 16 vCPUs (AMD EPYC), summing to 17 min.", "r²SCAN relaxation in a fixed cell, 18 runs (3×3×3 k-mesh): from 16 s (48 atoms, 3 steps) to 50 s (47 atoms, 4 steps) on 16 vCPUs (AMD EPYC), summing to 9.5 min.", "Together these used 7.0 vCPU-hours.", "Its runs, timed or not, include those on the perfect crystal, but not any shared ones behind its elements' energies and its competing phases."]}}